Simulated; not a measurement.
{"formula": "Zr8C4O", "space_group": "P-4m2", "property": "phonon spectrum", "method": {"name": "harmonic phonons by finite displacements in r²SCAN", "program": "The DFT code for the forces and phonopy 4.13 for the interpolation, with our own scripts for the force constants and sums", "known_error": "In our tests on crystals that r²SCAN makes metals without moments, the entropy at 298 K was typically 2% from the measured one and at worst 13% too low (13 crystals), the highest optical frequency at Γ, without any longitudinal shift, typically 4% and at worst 14% (14), and the zone's boundary wasn't tested."}, "notes": ["The force constants are from frozen waves at 6 distinct wavevectors, on a superlattice that is at least 9 Å across.", "The electrons are smeared by 0.15 eV, which weakens any anomaly that comes from the Fermi surface.", "On a superlattice under 10 Å across the displacements may be off by 5% or more, since it has few of the long waves on which they rest.", "The sums over the modes are given whether or not the crystal survives to each temperature, and leave out anharmonicity, thermal expansion and the electrons' part.", "The k-points can move a metal's low modes far: in our tests a denser mesh raised one by half in one metal, and made a large imaginary one real in another.", "An instability that the Fermi surface causes between the calculated wavevectors could be missed, as could a weak one to a uniform strain.", "The Debye temperature is that of a Debye spectrum with the same mean frequency, and can lie far from the usual one, which rests on the sound waves.", "The dispersion's lines are in the reciprocal axes of the conventional cell, and run from Γ up to the wave that doubles the primitive cell. A point with * is interpolated, which is least sure for the lowest branches, and can make a real mode imaginary. On a superlattice under 10 Å across, a low mode with * can be off by half or more, as one was in our test of HfVGe."], "values": {"has_imaginary_modes": false, "highest_frequency_cm-1": 578, "optical_frequencies_at_gamma_cm-1": [117, 117, 125, 125, 152, 161, 168, 168, 177, 177, 185, 185, 211, 211, 216, 219, 219, 224, 224, 225, 225, 296, 355, 355, 464, 507, 507, 515, 516, 516, 519, 520, 520, 533, 533, 578], "frequencies_at_zone_boundary_cm-1": {"Z": [65, 65, 70, 70, 102, 104, 155, 155, 158, 158, 177, 177, 188, 188, 189, 193, 208, 212, 216, 216, 217, 224, 225, 225, 295, 355, 355, 472, 510, 510, 513, 513, 518, 523, 523, 528, 528, 557, 557], "M": [75, 78, 78, 111, 147, 147, 152, 157, 161, 168, 168, 168, 191, 196, 196, 208, 209, 211, 211, 241, 256, 262, 265, 265, 300, 402, 402, 471, 517, 526, 526, 535, 536, 545, 553, 554, 554, 568, 568], "A": [76, 78, 78, 112, 140, 140, 146, 147, 165, 178, 181, 181, 181, 187, 187, 204, 212, 213, 213, 244, 256, 263, 267, 267, 303, 402, 402, 479, 519, 532, 532, 536, 542, 545, 552, 557, 557, 574, 574], "R": [98, 112, 122, 128, 129, 135, 138, 139, 153, 161, 165, 169, 170, 171, 179, 185, 212, 214, 215, 223, 231, 232, 249, 251, 313, 345, 387, 474, 507, 507, 509, 513, 522, 523, 527, 545, 546, 569, 572], "X": [114, 118, 123, 126, 130, 130, 137, 140, 149, 151, 159, 163, 171, 173, 189, 190, 212, 215, 216, 223, 234, 235, 244, 248, 310, 346, 387, 475, 506, 509, 510, 512, 524, 534, 534, 541, 546, 559, 562]}, "dispersion_cm-1": {"(ζ, 0, 0)": {"ζ = 0": [0, 0, 0, 117, 117, 125, 125, 153, 161, 168, 168, 177, 177, 185, 185, 211, 211, 216, 219, 219, 224, 224, 225, 225, 296, 355, 355, 464, 507, 507, 515, 516, 516, 519, 520, 520, 533, 533, 578], "ζ = 1/4*": [68, 74, 102, 119, 122, 128, 137, 150, 161, 164, 169, 169, 176, 179, 186, 201, 214, 217, 219, 220, 223, 227, 230, 240, 303, 350, 370, 470, 506, 512, 515, 518, 519, 526, 527, 529, 535, 541, 573], "ζ = 1/2": [114, 118, 123, 126, 130, 130, 137, 140, 149, 151, 159, 163, 171, 173, 189, 190, 212, 215, 216, 223, 234, 235, 244, 248, 310, 346, 387, 475, 506, 509, 510, 512, 524, 534, 534, 541, 546, 559, 562]}, "(ζ, ζ, 0)": {"ζ = 0": [0, 0, 0, 117, 117, 125, 125, 153, 161, 168, 168, 177, 177, 185, 185, 211, 211, 216, 219, 219, 224, 224, 225, 225, 296, 355, 355, 464, 507, 507, 515, 516, 516, 519, 520, 520, 533, 533, 578], "ζ = 1/4*": [80, 100, 114, 120, 129, 132, 137, 144, 163, 165, 173, 175, 177, 180, 191, 203, 213, 216, 217, 221, 229, 237, 240, 249, 304, 372, 373, 471, 512, 517, 520, 526, 528, 532, 534, 535, 540, 540, 569], "ζ = 1/2": [75, 78, 78, 111, 147, 147, 152, 157, 161, 168, 168, 168, 191, 196, 196, 208, 209, 211, 211, 241, 256, 262, 265, 265, 300, 402, 402, 471, 517, 526, 526, 535, 536, 545, 553, 554, 554, 568, 568]}, "(0, 0, ζ)": {"ζ = 0": [0, 0, 0, 117, 117, 125, 125, 153, 161, 168, 168, 177, 177, 185, 185, 211, 211, 216, 219, 219, 224, 224, 225, 225, 296, 355, 355, 464, 507, 507, 515, 516, 516, 519, 520, 520, 533, 533, 578], "ζ = 1/4*": [35, 35, 55, 96, 96, 136, 141, 141, 165, 165, 174, 177, 177, 186, 186, 204, 210, 214, 218, 218, 220, 224, 225, 225, 296, 355, 355, 468, 508, 508, 515, 515, 517, 521, 521, 531, 531, 532, 573], "ζ = 1/2": [65, 65, 70, 70, 102, 104, 155, 155, 158, 158, 177, 177, 188, 188, 189, 193, 208, 212, 216, 216, 217, 224, 225, 225, 295, 355, 355, 472, 510, 510, 513, 513, 518, 523, 523, 528, 528, 557, 557]}}, "density_of_states": {"bin_width_cm-1": 40, "percent_of_modes": [0, 2, 8, 13, 17, 17, 5, 3, 2, 3, 0, 3, 8, 17, 4]}, "mean_frequency_cm-1": 297, "mean_frequency_by_element_cm-1": {"Zr": 181, "C": 516, "O": 346}, "debye_temperature_of_the_mean_frequency_K": 569, "widest_gap_cm-1": 62, "branch_groups": [{"branches": 24, "range_cm-1": [0, 267], "kinetic_energy_percent": {"Zr": 98}}, {"branches": 1, "range_cm-1": [295, 313], "kinetic_energy_percent": {"O": 92}}, {"branches": 2, "range_cm-1": [345, 402], "kinetic_energy_percent": {"O": 98}}, {"branches": 1, "range_cm-1": [464, 479], "kinetic_energy_percent": {"C": 97}}, {"branches": 11, "range_cm-1": [505, 578], "kinetic_energy_percent": {"C": 96}}], "zero_point_energy_meV_per_atom": 55.1, "vibrational_free_energy_meV_per_atom": {"50 K": 55, "100 K": 53, "200 K": 42, "298 K": 23, "600 K": -75, "1000 K": -261}, "vibrational_entropy_J_per_K_mol_atoms": {"50 K": 1.2, "100 K": 5.7, "200 K": 15.1, "298 K": 22.7, "600 K": 38.3, "1000 K": 50.6}, "isochoric_heat_capacity_J_per_K_mol_atoms": {"50 K": 3.4, "100 K": 9.9, "200 K": 17.2, "298 K": 20.5, "600 K": 23.6, "1000 K": 24.5}, "isochoric_specific_heat_at_298_K_J_per_g_K": 0.336, "mean_on_site_force_constant_N_per_m": {"Zr": 199, "C": 192, "O": 115}, "rms_displacement_along_one_axis_at_298_K_Å": {"Zr": 0.062, "C": 0.066, "O": 0.074}, "rms_displacement_along_one_axis_at_0_K_Å": {"Zr": 0.034, "C": 0.054, "O": 0.057}, "rms_displacement_by_axis_at_298_K_Å": {"Zr": {"c": 0.057, "perpendicular to c": 0.064}, "C": {"c": 0.067, "perpendicular to c": 0.066}, "O": {"c": 0.083, "perpendicular to c": 0.069}}}, "structure": {"cell": {"a": 4.634, "c": 9.59}, "sites": [["Zr", "2e", 0, 0, 0.2422], ["Zr", "2f", 0.5, 0.5, 0.2612], ["Zr", "2g", 0, 0.5, 0.0141], ["Zr", "2g", 0, 0.5, 0.487], ["C", "1a", 0, 0, 0], ["C", "1c", 0.5, 0.5, 0.5], ["C", "2g", 0, 0.5, 0.2442], ["O", "1b", 0.5, 0.5, 0]], "relaxed_in": "r²SCAN", "starting_structure": "a calculated one, made by putting other elements into a structure from the Materials Project or the Crystallography Open Database and relaxing it with the learned potential PET-OMat"}, "ground_state": {"method": "r²SCAN", "program": "dft", "energy_above_hull_meV_per_atom": 73, "magnetic_order": "none"}, "notes_on_the_results": {"notes": ["The zone's boundary is listed only where a wave doubles the cell. The softest mode there has 91% of its kinetic energy on Zr, and moves the atoms mostly perpendicular to c."]}, "run_times": {"this_property": ["r²SCAN single point (13 atoms, 256 k-points): 46 s on 4 vCPUs (Intel Xeon).", "r²SCAN single point, 61 runs: from 11 s (13 atoms, 256 k-points) to 2.9 min (26 atoms, 128 k-points) on 16 vCPUs, summing to 45 min.", "phonopy, phonon spectrum and thermal properties from given force constants (13 atoms): 2 s on 4 vCPUs (AMD EPYC).", "phonopy, phonon density of states from given force constants (13 atoms): 1 s on 4 vCPUs (AMD EPYC).", "phonopy, phonon dispersion from given force constants (13 atoms): 2 s on 4 vCPUs (AMD EPYC).", "Together these used 12 vCPU-hours."]}}